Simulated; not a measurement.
{"formula": "HPOF2", "space_group": "Pbca", "property": "spin–orbit splittings at the band edges", "method": {"name": "r²SCAN with spin–orbit coupling", "program": "dft", "known_error": "In our tests on 11 semiconductors with no atom heavier than tellurium, r²SCAN's split-off energies were typically 5% under the measured ones (in Carrier and Wei, arXiv:cond-mat/0403409), while its gaps are usually too narrow, and its spin splittings have had only one test against measurement (Sakano et al., arXiv:1205.3005)."}, "notes": ["The bands, and so the gap, were made self-consistent with spin–orbit coupling, with no atom moved.", "The crystal has an inversion, which with time reversal keeps every level twofold, so no band's spins are split.", "Coordinates of k are in the reciprocal axes of the conventional cell.", "The remaining notes are on the crystal's structure and ground state.", "In a crystal of molecules, the gap in r²SCAN+rVV10 was typically 35 to 45% narrower than by G₀W₀ in our tests."], "values": {"r²SCAN_gap_without_the_coupling_eV": 7.85, "r²SCAN_gap_with_the_coupling_eV": 7.85, "valence_top_at": "near k = (0.25, 0.17, 0.17)", "conduction_bottom_at": "near k = (0, 0.08, 0)", "valence_spin_splitting_meV": 0, "valence_spin_splitting_coefficient_α_eV_Å": 0, "conduction_spin_splitting_meV": 0, "conduction_spin_splitting_coefficient_α_eV_Å": 0}, "structure": {"cell": {"a": 5.882, "b": 6.232, "c": 14.02}, "sites": [["H", "8c", 0.0764, 0.1529, 0.1837], ["P", "8c", 0.0587, 0.6864, 0.8536], ["O", "8c", 0.2281, 0.5812, 0.7936], ["F", "8c", 0.1108, 0.026, 0.601], ["F", "8c", 0.1582, 0.7155, 0.4461]], "relaxed_in": "r²SCAN+rVV10", "starting_structure": "a calculated one from the Materials Project"}, "ground_state": {"method": "r²SCAN+rVV10", "program": "dft", "energy_above_hull_meV_per_atom": 26, "magnetic_order": "none"}, "notes_on_the_results": {"notes": ["Without the coupling, neither edge is a threefold level that lies clear of the other bands, so no split-off energy is given."]}, "run_times": {"this_property": ["r²SCAN single point (40 atoms, 18 k-points): 12 s on 4 vCPUs (AMD EPYC).", "r²SCAN single point (40 atoms, 80 k-points): 13 s on 16 vCPUs (AMD EPYC).", "r²SCAN single point with band energies, 3 runs (40 atoms, 18 k-points): from 6 s (bands at 14 k-points) to 15 s (bands at 49 k-points) on 16 vCPUs (AMD EPYC), summing to 29 s.", "r²SCAN+SOC single point with band energies (40 atoms, 18 k-points, with a search for the band edges over many further k-points): 32 s on 16 vCPUs (AMD EPYC).", "Together these used 21 vCPU-minutes."]}}